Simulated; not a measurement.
{"material": "P6₃/mmc La(0001) on P-6m2 LiPd(0001)", "family": "joints between two conductors", "design": {"substrate": "LiPd", "film": "La", "fit": 1}, "method": "One abrupt interface between two stoichiometric slabs in vacuum, at 0 K, with the film strained to the substrate. Indices are on the axes of each space group's standard setting. Each crystal was relaxed beforehand in r²SCAN+rVV10 in VASP. The learned potential PET-MAD ranked its faces and endings, and with D3 chose the arrangement, and but for magnetic metals and some other magnets set the film's thinning and inner displacements and each slab's far face, which DFT holds as they are. r²SCAN+rVV10 in our DFT code (PAW, 480 eV, dipole correction) relaxed up to 6 Å on each side of the interface, and the same atoms of each slab alone, for up to three pairs of endings. The values are those of the pair with the highest work of separation less the cost of its two cuts, which is the potential's less what the bare slabs gain in DFT.", "check_against_measurements": {"summary": "The works were compared with published values for 30 pairs. The 6 pairs of solid elements, whose values rest on estimated surface energies, were 0.27 J/m² off (root mean square), but the 24 of a metal on a carbide, nitride or boride, mostly measured as liquid drops and then raised by 28% (the median by which the solid metals' calculated surface energies exceed their liquids' measured surface tensions), were 1.3 J/m² too high on average, and their differences hardly beat predicting none (1.15 against 1.26 J/m²). The work functions of 41 faces, nearly all of elements, were 0.31 eV off, and 0.11 eV too low on average. Works between other compounds, and the distance, are unchecked. About a fifth of the library was added after this comparison: most of its magnets, ordered alloys and semimetals, every crystal of over 24 atoms, and those with Pr, Nd or a noble gas.", "properties": {"work of separation": {"bar": "missed, with an error in a change of 1.18 J/m², against a bar of 0.45 and 1.44 for predicting no change", "least_change_taken_as_resolved": "1.45 J/m²"}, "contact potential": {"bar": "missed, with an error in a change of 0.41 eV, against a bar of 0.30 and 0.82 for predicting no change", "least_change_taken_as_resolved": "0.45 eV"}}}, "warnings": ["Nothing tests how far the two crystals would react in time, or whether this interface could be grown. Other faces, endings or oxygen contents can give very different values."], "caution": "Some of these results are doubtful; see the notes after them.", "substrate": {"formula": "LiPd", "space_group": "P-6m2", "lattice_lengths_A": [2.76, 2.76, 4.127], "face": "(0001)", "cells_in_the_ending": 1, "outer_planes_before_relaxing": "Pd, Li at 2.1 Å", "on_the_relaxed_bare_face": "each element's outermost atom lies at a depth of 0.0 Å for Pd and 2.0 Å for Li", "bare_work_function_eV": 5.26}, "film": {"formula": "La", "space_group": "P6_3/mmc", "lattice_lengths_A": [3.75, 3.75, 11.956], "face": "(0001)", "cells_in_the_ending": 1, "outer_planes_before_relaxing": "La, La at 3.0 Å", "note": "The lattice lengths are the unstrained crystal's, and the bare levels the strained film's.", "bare_work_function_eV": 3.4}, "fit": "7 cells of La(0001) on 13 of LiPd(0001), with [1-540] along [7-5-20], in 85.8 Å² and 106 atoms; the film is strained by +0.3% and +0.3% in the plane and −0.2% along its normal", "values": {"work_of_separation_J_per_m2": 3.39, "shortest_distance_across_A": 2.62, "contact_potential_eV": -1.86}, "standard_errors": {}, "definitions": {"work_of_separation_J_per_m2": "The energy to part the interface into two relaxed slabs, with the film still strained.", "shortest_distance_across_A": "The shortest distance between an atom of the substrate and one of the film.", "contact_potential_eV": "The film's work function less the substrate's, on the bare faces that join."}, "search": ["the learned potential PET-MAD, with D3's dispersion, relaxed 32 placings of 2 pairs of endings, and has a work of separation of 3.55 J/m² for this one", "LiPd ends, before relaxing and in one cell of its face, in Pd, Li at 2.1 Å", "La ends, before relaxing and in one cell of its face, in La, La at 3.0 Å"], "other_endings": [], "bonding": "shortest distance across 2.62 Å (La–Pd, the film's atom first); contacts within 1.17 times their covalent radii and 0.7 Å of both atoms' shortest: La–Pd 23.3 per nm² at 2.62–3.40 Å", "structure": {"cell_A": [[-2.76, 9.562, 0.0], [-6.901, -7.171, 0.0], [0.0, 0.0, 34.56]], "symbols": "Li Pd Li Pd Li Pd Li Pd Li Pd Li Pd Li Pd Li Pd Li Pd Li Pd Li Pd Li Pd Li Pd Li Pd Li Pd Li Pd Li Pd Li Pd Li Pd Li Pd Li Pd Li Pd Li Pd Li Pd Li Pd Li Pd Li Pd Li Pd Li Pd Li Pd Li Pd Li Pd Li Pd Li Pd Li Pd Li Pd Li Pd Li Pd Li Pd La La La La La La La La La La La La La La La La La La La La La La La La La La La La", "substrate_atoms": 78, "positions_from_the_learned_potential_A": [[-5.52, -4.79, 6.77], [-5.52, -3.19, 8.68], [-5.52, -4.78, 10.73], [-5.52, -3.19, 12.8], [-5.53, -4.77, 14.88], [-5.52, -3.18, 17.05], [-6.9, -2.4, 6.77], [-6.9, -0.8, 8.68], [-6.9, -2.39, 10.73], [-6.88, -0.81, 12.75], [-6.95, -2.38, 14.81], [-6.95, -0.84, 16.9], [-8.28, -0.01, 6.77], [-8.28, 1.59, 8.68], [-8.28, -0.0, 10.73], [-8.27, 1.61, 12.74], [-8.17, 0.06, 14.65], [-8.27, 1.54, 16.86], [-4.14, -2.4, 6.77], [-4.14, -0.8, 8.68], [-4.14, -2.39, 10.73], [-4.13, -0.79, 12.8], [-4.2, -2.37, 14.83], [-4.1, -0.8, 17.05], [-5.52, -0.01, 6.77], [-5.52, 1.59, 8.68], [-5.52, -0.0, 10.73], [-5.53, 1.59, 12.8], [-5.5, 0.01, 14.88], [-5.54, 1.6, 17.01], [-6.9, 2.38, 6.77], [-6.9, 3.98, 8.68], [-6.9, 2.39, 10.73], [-6.91, 3.98, 12.78], [-6.85, 2.44, 14.84], [-6.87, 4.03, 16.98], [-2.76, -0.01, 6.77], [-2.76, 1.59, 8.68], [-2.76, -0.0, 10.73], [-2.76, 1.6, 12.79], [-2.77, 0.0, 14.83], [-2.77, 1.61, 16.95], [-4.14, 2.38, 6.77], [-4.14, 3.98, 8.68], [-4.14, 2.39, 10.73], [-4.16, 3.97, 12.72], [-4.14, 2.35, 14.8], [-4.16, 4.04, 16.72], [-5.52, 4.77, 6.77], [-5.52, 6.37, 8.68], [-5.52, 4.78, 10.73], [-5.54, 6.38, 12.72], [-5.52, 4.82, 14.72], [-5.47, 6.41, 16.76], [-2.76, 9.56, 6.77], [-6.9, -5.58, 8.68], [-9.66, 2.39, 10.73], [-6.89, -5.57, 12.79], [-9.62, 2.36, 14.78], [-6.9, -5.61, 17.03], [-1.38, 2.38, 6.77], [-1.38, 3.98, 8.68], [-1.38, 2.39, 10.73], [-1.36, 3.97, 12.73], [-1.36, 2.33, 14.83], [-1.45, 3.99, 16.85], [-2.76, 4.77, 6.77], [-2.76, 6.37, 8.68], [-2.76, 4.78, 10.73], [-2.75, 6.38, 12.72], [-2.76, 4.67, 14.61], [-2.75, 6.36, 16.37], [-4.14, 7.16, 6.77], [-1.38, -0.8, 8.68], [-4.14, 7.17, 10.73], [-1.38, -0.77, 12.73], [-4.22, 7.23, 14.61], [-1.32, -0.83, 16.79], [-6.17, 3.03, 27.79], [-8.14, 3.94, 25.03], [-0.04, 0.08, 22.15], [-7.27, -3.73, 19.29], [-7.74, -0.38, 27.79], [-2.81, 7.69, 25.03], [-4.36, 6.25, 22.0], [-2.0, 0.02, 19.25], [-4.0, -0.04, 27.79], [-5.97, 0.86, 25.03], [-7.57, -0.58, 22.12], [-7.91, 2.78, 19.27], [-2.42, 3.37, 27.79], [-4.39, 4.28, 25.03], [-5.93, 2.8, 22.22], [-3.58, -3.38, 19.28], [-5.58, -3.46, 27.79], [-7.54, -2.55, 25.03], [-2.19, 3.17, 22.15], [-2.58, 6.48, 18.95], [-4.59, 6.44, 27.79], [-3.8, -2.21, 25.03], [-5.33, -3.65, 22.1], [-5.75, -0.32, 19.32], [-0.25, 0.3, 27.79], [-2.22, 1.2, 25.03], [-3.76, -0.26, 22.15], [-4.16, 3.08, 19.19]], "relaxed_positions_A": [[-5.52, -4.79, 6.77], [-5.52, -3.19, 8.68], [-5.52, -4.78, 10.73], [-5.52, -3.2, 12.8], [-5.53, -4.77, 14.91], [-5.53, -3.17, 17.03], [-6.9, -2.4, 6.77], [-6.9, -0.8, 8.68], [-6.9, -2.39, 10.73], [-6.88, -0.81, 12.77], [-6.93, -2.4, 14.84], [-6.95, -0.83, 16.9], [-8.28, -0.01, 6.77], [-8.28, 1.59, 8.68], [-8.28, -0.0, 10.73], [-8.27, 1.6, 12.77], [-8.26, 0.02, 14.73], [-8.29, 1.54, 16.86], [-4.14, -2.4, 6.77], [-4.14, -0.8, 8.68], [-4.14, -2.39, 10.73], [-4.14, -0.8, 12.8], [-4.19, -2.37, 14.85], [-4.11, -0.8, 16.99], [-5.52, -0.01, 6.77], [-5.52, 1.59, 8.68], [-5.52, -0.0, 10.73], [-5.52, 1.59, 12.81], [-5.53, 0.02, 14.88], [-5.54, 1.58, 17.06], [-6.9, 2.38, 6.77], [-6.9, 3.98, 8.68], [-6.9, 2.39, 10.73], [-6.9, 3.98, 12.8], [-6.88, 2.42, 14.88], [-6.89, 4.0, 17.03], [-2.76, -0.01, 6.77], [-2.76, 1.59, 8.68], [-2.76, -0.0, 10.73], [-2.76, 1.6, 12.81], [-2.79, 0.01, 14.84], [-2.75, 1.59, 17.02], [-4.14, 2.38, 6.77], [-4.14, 3.98, 8.68], [-4.14, 2.39, 10.73], [-4.15, 3.97, 12.77], [-4.15, 2.37, 14.89], [-4.16, 4.04, 16.89], [-5.52, 4.77, 6.77], [-5.52, 6.37, 8.68], [-5.52, 4.78, 10.73], [-5.53, 6.37, 12.76], [-5.54, 4.79, 14.82], [-5.5, 6.42, 16.83], [-2.76, 9.56, 6.77], [-6.9, -5.58, 8.68], [-9.66, 2.39, 10.73], [-6.89, -5.57, 12.8], [-9.65, 2.4, 14.79], [-6.89, -5.62, 17.01], [-1.38, 2.38, 6.77], [-1.38, 3.98, 8.68], [-1.38, 2.39, 10.73], [-1.37, 3.97, 12.78], [-1.38, 2.36, 14.88], [-1.43, 4.0, 16.91], [-2.76, 4.77, 6.77], [-2.76, 6.37, 8.68], [-2.76, 4.78, 10.73], [-2.75, 6.37, 12.74], [-2.77, 4.73, 14.74], [-2.78, 6.38, 16.64], [-4.14, 7.16, 6.77], [-1.38, -0.8, 8.68], [-4.14, 7.17, 10.73], [-1.38, -0.79, 12.76], [-4.18, 7.19, 14.7], [-1.34, -0.82, 16.79], [-6.19, 3.69, 28.08], [-8.16, 4.59, 25.32], [-0.1, 0.77, 22.3], [-7.29, -4.01, 19.31], [-7.77, 0.27, 28.08], [-2.84, 8.35, 25.32], [-4.43, 6.92, 22.23], [-1.98, -0.23, 19.31], [-4.02, 0.61, 28.08], [-5.99, 1.52, 25.32], [-7.61, 0.08, 22.27], [-7.87, 2.5, 19.34], [-2.44, 4.03, 28.08], [-4.41, 4.93, 25.32], [-6.02, 3.52, 22.34], [-3.54, -3.65, 19.33], [-5.6, -2.8, 28.08], [-7.57, -1.9, 25.32], [-2.29, 3.87, 22.29], [-2.54, 6.25, 19.25], [-4.61, 7.1, 28.08], [-3.82, -1.56, 25.32], [-5.44, -2.98, 22.29], [-5.7, -0.57, 19.31], [-0.27, 0.95, 28.08], [-2.24, 1.86, 25.32], [-3.85, 0.44, 22.29], [-4.14, 2.84, 19.31]], "largest_force_eV_per_A": 0.073}, "notes_on_the_results": {"warnings": ["The joined cell has rearranged, moving an atom of La in La by 2.1 Å, and another search could end elsewhere.", "Alone, the slab of La has rearranged, moving an atom of La by 2.1 Å, much as in the joined cell. Its bare levels are that slab's, and the work is measured against it."]}, "run_times": ["structure search with the learned potential PET-MAD and D3 (106 atoms): 239 s on 16 vCPUs (AMD EPYC).", "r²SCAN+rVV10 relaxation of a slab in our DFT code, 3 runs (28 to 106 atoms): 148 to 2,890 s each on 16 vCPUs (AMD EPYC).", "r²SCAN+rVV10 single point of a slab in our DFT code, 2 runs (28 to 106 atoms): 197 to 1,036 s each on 16 vCPUs (Intel Xeon).", "r²SCAN+rVV10 relaxation of a slab in our DFT code (78 atoms): 73 s on 16 vCPUs (AMD EPYC).", "r²SCAN+rVV10 single point of a slab in our DFT code (78 atoms): 86 s on 16 vCPUs (Intel Xeon)."]}